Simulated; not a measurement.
{"material": "amorphous Ge₂₅Te₇₅", "family": "selector and phase-change alloys", "design": {"base": "Te", "second": "Ge", "second_percent": 25, "third": null, "third_percent": 0, "fourth": null, "fourth_percent": 0}, "nominal_atomic_percent": {"Ge": 25.0, "Te": 75.0}, "method": "One cell of this glass, which learned potentials quenched from the melt and DFT then relaxed. One cell's values scatter about the glass's. The melts were cooled under a load, which was chosen to bring six trial glasses near their measured densities. So fast a quench leaves more disorder than a real glass has, and the composition may really crystallise or unmix. The cells were relaxed in r²SCAN+rVV10 at one k-point, without spin, first by VASP and then more tightly by our DFT code, which moved this cell's atoms by up to 0.37 Å. The density, the neighbours, the spectrum and HSE06's levels are our DFT code's, of the cells as it left them. The moduli, the formation energy and any dielectric constant are VASP's, of the cells as VASP had left them. A cell counts as relaxed if no force is over 0.15 eV/Å. A learned potential proposes how the ions follow a strain or a field, and directions in which it slides are pinned. That can leave one cell's modulus a fifth too high. The moduli are Voigt's averages, an upper bound. Neighbours are counted within 0.4 Å of the sum of their covalent radii but not across four-membered rings, and their means are over the atoms. The mean bond length averages each kind of bond's median. The formation energy is from the elements' crystals and molecules, whose runs had their own cutoff and k-meshes, with no correction. The electrons' responses are plain r²SCAN's. The spectrum is our DFT code's, of independent electrons on a 2×2×2 mesh, with the empty bands raised by HSE06's shift. Tauc's line is fitted where α is 100,000 to 400,000 per cm. The index is at 1550 nm, from that spectrum alone. The index leaves out the defects' absorption, below the Tauc gap or under 0.25 eV in r²SCAN. A nearly gapless cell's index can be a fifth from the others'. In plain r²SCAN this cell's gap is 0.54 eV at Γ, but 0.42 eV on the spectrum's mesh, so a gap at Γ overstates its band gap.", "check_against_measurements": {"summary": "Against measurements on chalcogenide films and glasses, this method's mean error, and its root-mean-square error in a change, were: density 3% low and 4% (32 cases, and 1 with no value); Young's modulus 14% low and 20% (32 cases); index 7% high and 11% (18 cases); dielectric constant κ 4% high and 24% (8 cases, and 2 with no value); Tauc gap 22% low and 29% (27 cases). Over amorphous materials of all sorts, they were 1% high and 2% for 50 bond lengths, and 1% high and 13% for 53 coordination numbers. Between like materials the Tauc gap did no better than predicting no change. There were too few cases to judge dielectric constant κ. No formation energy or thermal conductivity was compared. The check didn't have our DFT code's relaxation, spectra and levels, so the errors with those are untested.", "properties": {"density": {"bar": "met", "least_change_taken_as_resolved": "10%"}, "Young's modulus": {"bar": "missed, with an error in a change of 20%, against a bar of 13% and 44% for predicting no change", "least_change_taken_as_resolved": "22%"}, "refractive index": {"bar": "missed, with an error in a change of 11%, against a bar of 3.5% and 22% for predicting no change", "least_change_taken_as_resolved": "13%"}, "mean bond length": {"bar": "missed, with an error in a change of 2.7% among films, against a bar of 2% and 22% for predicting no change", "least_change_taken_as_resolved": "4%"}, "mean coordination number": {"bar": "missed, with an error in a change of 13% (15% among films), against a bar of 10% and 69% for predicting no change", "least_change_taken_as_resolved": "17%"}}, "failed": {"Tauc gap, between like materials": "an error in a change of 29%, against a bar of 9% and 24% for predicting no change"}}, "atoms_in_the_cell": {"Ge": 25, "Te": 75}, "density_g_per_cm3": 5.381, "youngs_modulus_gpa": null, "mean_coordination": 2.58, "mean_bond_length_angstrom": 2.708, "formation_energy_ev_per_atom": 0.072, "static_dielectric_constant": null, "refractive_index": 4.458, "tauc_gap_ev": 0.616, "bulk_modulus_gpa": null, "shear_modulus_gpa": null, "electronic_dielectric_constant": null, "hse06_gap_between_levels_at_gamma_ev": 0.825, "failures": [], "structure_from_the_learned_potential": {"cubic_cell_side_angstrom": 15.107, "positions_angstrom": {"Ge": [[10.328, 2.78, 11.76], [10.731, 14.315, 9.353], [13.584, 4.572, 1.513], [14.189, 12.34, 9.402], [4.123, 6.36, 12.452], [5.33, 4.592, 15.069], [11.663, 1.726, 4.24], [7.832, 5.205, 7.982], [3.619, 0.895, 12.749], [7.551, 0.024, 11.395], [1.648, 2.614, 2.85], [13.785, 4.838, 11.828], [4.72, 15.021, 3.989], [0.861, 12.42, 5.808], [13.35, 9.795, 6.179], [3.505, 10.654, 13.127], [8.448, 1.838, 1.161], [6.685, 2.175, 10.441], [12.99, 7.308, 14.336], [11.1, 7.207, 7.415], [9.262, 14.366, 3.637], [9.895, 4.974, 2.349], [4.374, 11.344, 4.704], [7.571, 8.647, 6.151], [5.12, 8.335, 1.147]], "Te": [[5.247, 10.808, 15.061], [4.609, 14.877, 8.306], [0.152, 8.187, 7.08], [13.364, 12.615, 0.982], [13.411, 6.817, 8.695], [5.682, 9.277, 3.908], [4.772, 2.277, 5.338], [2.408, 14.519, 0.191], [6.233, 6.891, 13.957], [9.114, 12.888, 0.23], [8.819, 7.261, 2.946], [0.013, 10.585, 0.398], [2.426, 8.372, 12.314], [2.034, 2.409, 5.457], [11.525, 8.347, 5.103], [1.14, 6.34, 4.535], [10.183, 4.829, 6.995], [7.48, 4.121, 11.964], [4.6, 9.068, 9.65], [3.188, 12.206, 2.516], [2.876, 12.847, 9.343], [5.63, 14.127, 12.861], [9.218, 10.222, 12.446], [13.454, 2.413, 9.527], [11.921, 4.369, 3.957], [2.553, 10.536, 6.451], [14.493, 1.941, 1.755], [12.937, 2.469, 12.795], [0.417, 14.045, 7.856], [4.589, 5.677, 9.937], [13.487, 9.448, 12.931], [6.145, 6.371, 6.428], [7.04, 14.905, 2.343], [11.165, 4.01, 0.158], [11.233, 13.436, 6.889], [13.844, 3.501, 6.993], [9.666, 0.767, 5.79], [10.862, 6.274, 13.219], [2.031, 5.121, 2.117], [7.202, 2.658, 7.966], [1.759, 8.836, 3.343], [7.821, 3.593, 3.152], [12.835, 7.771, 1.756], [9.613, 0.476, 12.915], [8.028, 6.398, 10.3], [0.795, 10.605, 10.096], [8.268, 13.505, 9.505], [0.271, 0.846, 13.931], [11.239, 11.411, 14.311], [10.66, 1.838, 9.123], [5.742, 13.254, 5.871], [2.42, 8.147, 0.75], [3.636, 1.62, 1.489], [1.857, 14.126, 4.107], [13.889, 1.189, 5.466], [6.443, 2.31, 14.511], [1.303, 12.179, 13.489], [11.312, 0.124, 2.206], [4.938, 11.552, 11.029], [9.217, 8.72, 8.442], [4.987, 4.931, 2.527], [7.885, 11.127, 2.074], [12.226, 10.964, 8.283], [11.146, 8.616, 11.386], [6.358, 10.361, 7.896], [9.409, 11.867, 4.351], [3.117, 4.287, 13.715], [0.945, 3.53, 10.916], [1.413, 14.857, 11.555], [4.116, 1.934, 10.22], [1.886, 5.611, 9.353], [10.355, 9.086, 1.441], [12.597, 13.586, 11.083], [14.966, 5.682, 14.125], [13.92, 11.598, 4.434]]}}, "structure_relaxed_by_dft": {"cubic_cell_side_angstrom": 15.202, "positions_angstrom": {"Ge": [[10.443, 2.783, 11.771], [10.862, 14.421, 9.305], [13.691, 4.68, 1.429], [14.211, 12.267, 9.355], [3.961, 6.375, 12.827], [5.303, 4.615, 0.199], [11.784, 1.884, 4.31], [7.772, 5.191, 8.091], [3.671, 0.852, 12.83], [7.592, 0.036, 11.45], [1.621, 2.641, 2.973], [13.873, 4.786, 11.85], [4.888, 14.973, 3.886], [0.771, 12.346, 5.604], [13.557, 9.903, 6.14], [3.363, 10.717, 13.17], [8.617, 1.937, 1.066], [6.682, 2.191, 10.58], [13.139, 7.468, 14.431], [10.959, 7.161, 7.065], [9.43, 14.541, 3.546], [10.092, 5.022, 2.313], [4.517, 11.262, 4.794], [6.961, 8.587, 6.625], [4.909, 8.465, 1.171]], "Te": [[5.214, 10.763, 14.979], [4.672, 14.927, 8.33], [15.067, 8.005, 7.337], [13.874, 12.98, 1.425], [13.055, 6.618, 8.642], [6.102, 9.204, 4.171], [4.826, 2.041, 5.337], [2.454, 14.714, 0.246], [6.093, 6.965, 14.284], [9.215, 13.097, 0.15], [8.865, 7.283, 2.615], [0.09, 10.652, 0.495], [2.346, 8.427, 12.301], [2.078, 2.097, 5.531], [11.699, 8.474, 4.986], [1.014, 6.492, 4.807], [9.758, 4.967, 6.408], [7.457, 4.141, 12.172], [4.466, 8.988, 9.858], [3.288, 12.054, 2.578], [2.929, 12.942, 9.288], [5.696, 14.182, 12.903], [9.758, 10.709, 12.523], [13.594, 2.48, 9.55], [12.066, 4.538, 4.079], [2.485, 10.48, 6.41], [14.606, 2.066, 1.729], [12.973, 2.419, 12.817], [0.283, 13.911, 7.699], [4.561, 5.568, 10.395], [13.889, 9.755, 13.35], [5.748, 6.307, 6.846], [7.208, 15.08, 2.262], [11.307, 4.066, 0.138], [11.323, 13.512, 6.843], [13.935, 3.597, 7.002], [9.766, 0.782, 5.737], [11.067, 6.632, 13.073], [2.061, 5.202, 2.4], [7.364, 2.623, 8.137], [1.957, 8.931, 3.579], [8.024, 3.619, 3.1], [12.96, 7.791, 1.785], [9.713, 0.446, 12.887], [8.339, 6.217, 10.387], [0.777, 10.624, 10.07], [8.355, 13.723, 9.466], [0.32, 0.774, 14.024], [11.487, 11.687, 14.531], [10.844, 1.868, 9.11], [5.895, 13.253, 5.765], [2.254, 8.158, 0.841], [3.595, 1.757, 1.497], [2.122, 14.082, 4.174], [13.97, 1.229, 5.538], [6.432, 2.369, 14.66], [1.294, 12.387, 13.518], [11.52, 0.326, 2.228], [4.832, 11.542, 11.085], [9.157, 8.775, 8.095], [4.922, 5.036, 2.75], [8.047, 11.29, 1.953], [12.197, 11.014, 8.21], [11.363, 8.836, 11.311], [5.969, 10.539, 8.005], [9.554, 12.017, 4.196], [3.062, 4.255, 14.134], [0.994, 3.466, 11.177], [1.493, 14.791, 11.669], [4.115, 1.862, 10.237], [1.89, 5.663, 9.736], [10.574, 9.224, 1.433], [12.729, 13.672, 11.011], [14.996, 5.668, 14.214], [13.914, 11.705, 4.035]]}}, "structure_as_vasp_had_left_it": {"cubic_cell_side_angstrom": 15.218, "positions_angstrom": {"Ge": [[10.465, 2.788, 11.761], [10.855, 14.445, 9.31], [13.68, 4.694, 1.414], [14.261, 12.315, 9.402], [4.043, 6.408, 12.77], [5.31, 4.63, 0.165], [11.81, 1.84, 4.29], [7.835, 5.184, 8.123], [3.65, 0.845, 12.887], [7.609, 0.055, 11.489], [1.62, 2.643, 2.972], [13.889, 4.811, 11.816], [4.881, 14.966, 3.911], [0.887, 12.364, 5.824], [13.399, 9.902, 6.088], [3.392, 10.761, 13.248], [8.639, 1.915, 1.075], [6.685, 2.209, 10.63], [13.108, 7.442, 14.379], [11.002, 7.195, 7.074], [9.43, 14.528, 3.532], [10.094, 4.994, 2.337], [4.553, 11.292, 4.86], [7.028, 8.593, 6.64], [4.955, 8.448, 1.185]], "Te": [[5.229, 10.811, 15.086], [4.679, 14.977, 8.379], [15.17, 8.159, 7.111], [13.575, 12.887, 1.271], [13.205, 6.779, 8.536], [6.113, 9.23, 4.203], [4.857, 2.053, 5.329], [2.393, 14.69, 0.293], [6.148, 6.988, 14.282], [9.175, 13.069, 0.122], [8.911, 7.278, 2.726], [15.127, 10.658, 0.48], [2.391, 8.462, 12.359], [2.12, 2.192, 5.555], [11.562, 8.503, 4.908], [1.02, 6.484, 4.667], [9.879, 4.928, 6.511], [7.468, 4.128, 12.249], [4.507, 9.038, 9.95], [3.313, 12.08, 2.64], [2.977, 12.978, 9.378], [5.735, 14.234, 12.984], [9.597, 10.604, 12.425], [13.617, 2.475, 9.533], [12.1, 4.507, 4.069], [2.598, 10.47, 6.537], [14.611, 2.075, 1.728], [12.994, 2.449, 12.815], [0.348, 14.014, 7.828], [4.575, 5.686, 10.28], [13.855, 9.726, 13.296], [5.862, 6.278, 6.776], [7.206, 15.076, 2.26], [11.289, 4.064, 0.134], [11.317, 13.554, 6.837], [14.04, 3.522, 6.967], [9.77, 0.759, 5.733], [11.039, 6.596, 13.013], [2.056, 5.186, 2.294], [7.361, 2.622, 8.173], [2.0, 8.959, 3.522], [8.035, 3.582, 3.125], [12.928, 7.801, 1.716], [9.762, 0.444, 12.892], [8.169, 6.266, 10.445], [0.785, 10.642, 10.105], [8.342, 13.768, 9.481], [0.322, 0.8, 14.047], [11.384, 11.613, 14.448], [10.859, 1.871, 9.084], [5.907, 13.295, 5.846], [2.287, 8.215, 0.824], [3.588, 1.715, 1.519], [2.099, 14.077, 4.255], [14.009, 1.169, 5.5], [6.44, 2.363, 14.685], [1.257, 12.347, 13.603], [11.525, 0.279, 2.193], [4.882, 11.607, 11.169], [9.202, 8.788, 8.151], [4.891, 5.046, 2.716], [8.024, 11.278, 1.959], [12.248, 11.06, 8.223], [11.312, 8.799, 11.245], [6.1, 10.528, 8.105], [9.537, 12.014, 4.211], [3.107, 4.279, 14.028], [0.994, 3.472, 11.151], [1.483, 14.809, 11.712], [4.116, 1.889, 10.319], [1.864, 5.717, 9.751], [10.516, 9.212, 1.355], [12.689, 13.651, 11.043], [15.001, 5.674, 14.197], [14.079, 11.688, 4.278]]}}, "notes_on_the_results": {"why_null": "Values of youngs_modulus_gpa, bulk_modulus_gpa, shear_modulus_gpa, electronic_dielectric_constant and static_dielectric_constant that aren't known to be sound are left out."}, "run_times": ["melt and quench on a learned NEP in LAMMPS, and an anneal on PET-MAD-S 1.6, 6 runs (100 atoms): 1,110 to 1,408 s each on 4 vCPUs (AMD EPYC).", "r²SCAN+rVV10 relaxation in our DFT code, 6 runs (100 atoms): 181 to 488 s each on 8 vCPUs (AMD EPYC, Intel Xeon).", "r²SCAN optical spectrum and HSE06 levels in our DFT code, 6 runs (100 atoms): 143 to 482 s each on 16 vCPUs (AMD EPYC, Intel Xeon)."]}